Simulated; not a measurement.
{"material": "amorphous Al₀.₆Si₀.₄N₁.₁₃ on Si", "family": "amorphous insulators on silicon, germanium and other cubic channels", "design": {"channel": "Si", "host": "Al", "guest": "Si", "share": 0.4, "nitrogen": 1}, "what": "one periodic stack of amorphous Al₀.₆Si₀.₄N₁.₁₃ and Si(001), with two interfaces", "formula": "Al46N98Si119", "method": "A stack is periodic, with two abrupt interfaces on Si(001), and has no native oxide, interlayer, hydrogen or fixed charge. The insulator has just enough extra anions to take the electrons of the faces' cut bonds. The insulator was melted and quenched between the faces by the learned potential PET-MAD, with every mass set to 25 u, under restraints that keep the channel whole, its back bonds free of anions, the anions apart and the film unpolarised. Then r²SCAN relaxed it for up to about eight steps at one k-point, with the channel's inner planes held, and lined up the two sides by the potentials at their atoms. The insulator's edges are medians over 6 cells of the glass alone, which PET-MAD quenched and r²SCAN relaxed. They are from PBE0 with 1/ε∞ of exact exchange, in one snapshot of PET-MAD's zero-point and 300 K vibrations. The channel's edges are HSE06's at r²SCAN's lattice, with the valence edge raised as spin–orbit coupling raises r²SCAN's. The code is our DFT code, but for the channel's lattice and spin–orbit shift and the glass's ε∞, which are VASP's.", "check_against_measurements": {"summary": "This method failed its check, against internal photoemission from one group on 12 channels and photoemission from seven groups on silicon. Between channels, a change in the insulator's conduction edge over the channel's valence edge was 0.68 eV off (root mean square), where 0.5 was allowed and predicting no change gives 0.70. A change of insulator was 0.69 eV off for electrons, against 0.64, and 0.87 for holes, against 0.92. Without silica, both were about twice as far off as predicting no change. Against internal photoemission, the conduction edges of insulators other than silica lay 0.5 eV too low on silicon, on average, and 0.5 eV too high on germanium. Barriers for holes were 0.7 eV too high on average, and Al₂O₃'s and HfO₂'s on silicon 0.9 to 2.3 eV too high. Nine of the alloy channels weren't compared, SiGe among them. The channel's gap, which the barrier for electrons subtracts, is unchecked, as are the density, the permittivity and the bonds.", "properties": {}}, "caveats": ["The potential feels no long-range field, and it sets where the ions near the interface end up, and so the interface's dipole. Melting eight pairs again in r²SCAN moved their mean barriers by up to 0.7 eV, and the standard errors leave that out.", "A stack has a gap if r²SCAN gives it over 0.3 eV at its one k-point. The others are averaged in, and the mean is unsound if they are the majority.", "By our own rule, a cell is partly crystallised if its cations' strongest Bragg peak is over half a perfect crystal's. Glassy ones have 0.15 to 0.4 of it, and some lie between.", "The hybrid's gaps of these glasses can miss those of real films by about 2 eV either way. Silica's is 9.9 eV against a measured 8.9 (Afanas'ev and Stesmans, 2000)."], "why_null": "On silicon, melts by this potential put the conduction edges of Al₂O₃, AlN and ZrO₂ 0.9 to 1.7 eV below those from internal photoemission, so such melts' barriers are left null where the cations are mostly Al or mostly Zr.", "against_photoemission": "This very pair wasn't compared. In the check's AlN on Si, the insulator's conduction edge over the channel's valence edge is 1.70 eV below one group's measured value, and the barrier for holes is 0.53 eV below what follows from that group's gap of the insulator. This design may miss by another amount.", "this_stack": {"electron_barrier_ev": null, "hole_barrier_ev": null, "r2scan_gap_at_one_k_point_ev": 0.231}, "mean_of_all_stacks": {"electron_barrier_ev": null, "hole_barrier_ev": null, "percent_with_a_gap": 30.0}, "partly_crystallised": false, "strongest_bragg_peak_of_the_cations": 0.21, "mean_atom_of_the_channel_faces": {"bonds_to_insulator_anions": 1.75, "bonds_to_insulator_cations": 0.375, "bonds_along_the_face": 0.125, "share_with_under_four_bonds": 0.25}, "largest_force_left_ev_angstrom": 0.242, "quench_ps": 13.8, "structure_from_learned_potential": {"lattice_angstrom": [[10.88, 0.0, 0.0], [0.0, 10.88, 0.0], [0.0, 0.0, 33.132]], "sites_fractional": [["Si", 0.9847, 0.9779, 0.4217], ["Si", 0.2516, 0.2991, 0.4217], ["Si", 0.9748, 0.4816, 0.4123], ["Si", 0.2759, 0.7603, 0.4032], ["Si", 0.4638, 0.9758, 0.3982], ["Si", 0.7748, 0.2616, 0.4187], ["Si", 0.4842, 0.4787, 0.4114], ["Si", 0.7778, 0.7591, 0.4135], ["Si", 0.1264, 0.3856, 0.3706], ["Si", 0.3576, 0.1409, 0.3731], ["Si", 0.1226, 0.8796, 0.3715], ["Si", 0.3853, 0.6173, 0.3661], ["Si", 0.6322, 0.3684, 0.373], ["Si", 0.875, 0.1144, 0.3748], ["Si", 0.6336, 0.874, 0.3722], ["Si", 0.868, 0.6161, 0.3679], ["Si", 0.0008, 0.2467, 0.3321], ["Si", 0.2487, 0.001, 0.3295], ["Si", 1.0, 0.7487, 0.3299], ["Si", 0.2505, 0.5009, 0.3272], ["Si", 0.5004, 0.2488, 0.3309], ["Si", 0.7528, 0.0007, 0.3296], ["Si", 0.5069, 0.7508, 0.3286], ["Si", 0.7438, 0.4944, 0.3279], ["Si", 0.125, 0.125, 0.2873], ["Si", 0.375, 0.375, 0.2873], ["Si", 0.125, 0.625, 0.2873], ["Si", 0.375, 0.875, 0.2873], ["Si", 0.625, 0.125, 0.2873], ["Si", 0.875, 0.375, 0.2873], ["Si", 0.625, 0.625, 0.2873], ["Si", 0.875, 0.875, 0.2873], ["Si", 0.0, 0.0, 0.2463], ["Si", 0.25, 0.25, 0.2463], ["Si", 0.0, 0.5, 0.2463], ["Si", 0.25, 0.75, 0.2463], ["Si", 0.5, 0.0, 0.2463], ["Si", 0.75, 0.25, 0.2463], ["Si", 0.5, 0.5, 0.2463], ["Si", 0.75, 0.75, 0.2463], ["Si", 0.125, 0.375, 0.2052], ["Si", 0.375, 0.125, 0.2052], ["Si", 0.125, 0.875, 0.2052], ["Si", 0.375, 0.625, 0.2052], ["Si", 0.625, 0.375, 0.2052], ["Si", 0.875, 0.125, 0.2052], ["Si", 0.625, 0.875, 0.2052], ["Si", 0.875, 0.625, 0.2052], ["Si", 0.0, 0.25, 0.1642], ["Si", 0.25, 0.0, 0.1642], ["Si", 0.0, 0.75, 0.1642], ["Si", 0.25, 0.5, 0.1642], ["Si", 0.5, 0.25, 0.1642], ["Si", 0.75, 0.0, 0.1642], ["Si", 0.5, 0.75, 0.1642], ["Si", 0.75, 0.5, 0.1642], ["Si", 0.125, 0.125, 0.1231], ["Si", 0.375, 0.375, 0.1231], ["Si", 0.125, 0.625, 0.1231], ["Si", 0.375, 0.875, 0.1231], ["Si", 0.625, 0.125, 0.1231], ["Si", 0.875, 0.375, 0.1231], ["Si", 0.625, 0.625, 0.1231], ["Si", 0.875, 0.875, 0.1231], ["Si", 0.0022, 0.9995, 0.0785], ["Si", 0.253, 0.2479, 0.0803], ["Si", 0.9878, 0.5131, 0.0847], ["Si", 0.2457, 0.7578, 0.0819], ["Si", 0.5038, 0.9999, 0.0802], ["Si", 0.7474, 0.2529, 0.0841], ["Si", 0.4994, 0.5011, 0.0807], ["Si", 0.7521, 0.7539, 0.0783], ["Si", 0.1276, 0.399, 0.0494], ["Si", 0.3764, 0.1163, 0.0367], ["Si", 0.1285, 0.8722, 0.0338], ["Si", 0.3791, 0.6411, 0.0424], ["Si", 0.6199, 0.3634, 0.0411], ["Si", 0.883, 0.1486, 0.0429], ["Si", 0.6453, 0.8975, 0.0361], ["Si", 0.8773, 0.6267, 0.035], ["Si", 0.9928, 0.3077, 0.0045], ["Si", 0.2742, 0.98, 0.9879], ["Si", 0.0567, 0.6948, 0.9939], ["Si", 0.2184, 0.5431, 0.0065], ["Si", 0.5193, 0.2201, 0.9938], ["Si", 0.7667, 0.0596, 0.9906], ["Si", 0.4901, 0.7872, 0.0016], ["Si", 0.7623, 0.4659, 0.9996], ["N", 0.51, 0.4063, 0.5931], ["N", 0.2294, 0.5369, 0.8715], ["N", 0.2149, 0.2719, 0.8979], ["N", 0.8842, 0.6097, 0.7154], ["Si", 0.8719, 0.5051, 0.6745], ["N", 0.5395, 0.7053, 0.6077], ["N", 0.6409, 0.1385, 0.9691], ["N", 0.4259, 0.9368, 0.8181], ["Si", 0.4982, 0.8641, 0.6031], ["N", 0.1369, 0.7724, 0.5998], ["N", 0.2724, 0.031, 0.865], ["N", 0.5342, 0.5316, 0.4565], ["Al", 0.4643, 0.6441, 0.7501], ["Si", 0.9057, 0.0302, 0.9066], ["N", 0.9391, 0.1917, 0.5833], ["Si", 0.9638, 0.8948, 0.7493], ["N", 0.6852, 0.2288, 0.6238], ["Al", 0.3377, 0.0198, 0.5524], ["N", 0.5014, 0.8812, 0.8887], ["Al", 0.6922, 0.947, 0.7693], ["N", 0.7766, 0.7444, 0.9131], ["N", 0.0244, 0.0583, 0.4635], ["N", 0.7293, 0.521, 0.6465], ["Al", 0.0668, 0.3082, 0.7089], ["Al", 0.4685, 0.9565, 0.6842], ["N", 0.0595, 0.6908, 0.9424], ["N", 0.1219, 0.0201, 0.6305], ["Al", 0.1377, 0.1586, 0.5946], ["N", 0.3299, 0.7151, 0.9069], ["Al", 0.2529, 0.3234, 0.9523], ["Si", 0.9841, 0.345, 0.7831], ["Al", 0.3935, 0.6059, 0.8701], ["Si", 0.5259, 0.8247, 0.8381], ["Al", 0.8479, 0.581, 0.604], ["N", 0.5788, 0.9464, 0.6394], ["Al", 0.5495, 0.1215, 0.6263], ["N", 0.6762, 0.3234, 0.8985], ["Si", 0.9282, 0.7224, 0.4672], ["Al", 0.0031, 0.8566, 0.8337], ["N", 0.9803, 0.5859, 0.6409], ["N", 0.1717, 0.8234, 0.819], ["N", 0.9925, 0.2379, 0.8211], ["N", 0.9147, 0.4788, 0.7976], ["Al", 0.4663, 0.3919, 0.4819], ["Al", 0.4375, 0.3533, 0.7847], ["N", 0.4465, 0.1345, 0.6725], ["Si", 0.7376, 0.235, 0.4975], ["N", 0.8842, 0.1163, 0.6665], ["N", 0.6673, 0.8924, 0.8267], ["N", 0.0103, 0.5835, 0.4509], ["N", 0.7583, 0.0517, 0.89], ["Al", 0.4314, 0.0481, 0.7727], ["Si", 0.2613, 0.9557, 0.8182], ["N", 0.2779, 0.2452, 0.615], ["N", 0.6432, 0.6449, 0.7601], ["Al", 0.1359, 0.6374, 0.8415], ["N", 0.3136, 0.8763, 0.6717], ["Al", 0.6477, 0.6045, 0.4859], ["N", 0.2003, 0.6386, 0.6801], ["N", 0.261, 0.0353, 0.774], ["N", 0.2567, 0.8966, 0.517], ["N", 0.7229, 0.5452, 0.8496], ["N", 0.1643, 0.2755, 0.4625], ["N", 0.4507, 0.6453, 0.6902], ["Si", 0.6455, 0.0289, 0.5582], ["N", 0.5883, 0.8807, 0.5578], ["Al", 0.0088, 0.7092, 0.6856], ["N", 0.1126, 0.2523, 0.9783], ["N", 0.3698, 0.3801, 0.6673], ["N", 0.0272, 0.131, 0.9004], ["N", 0.8754, 0.3745, 0.9774], ["Si", 0.2259, 0.4692, 0.5486], ["N", 0.3843, 0.4866, 0.7512], ["N", 0.8356, 0.4329, 0.5771], ["Al", 0.1527, 0.6127, 0.627], ["N", 0.3896, 0.3646, 0.4311], ["Si", 0.9992, 0.0004, 0.666], ["N", 0.813, 0.8498, 0.7465], ["N", 0.8033, 0.7431, 0.5887], ["N", 0.507, 0.1149, 0.5672], ["Al", 0.6374, 0.1597, 0.9122], ["N", 0.2448, 0.4893, 0.9599], ["Al", 0.0507, 0.1089, 0.9604], ["Al", 0.4973, 0.2848, 0.5512], ["N", 0.3532, 0.9185, 0.5954], ["Si", 0.189, 0.7453, 0.7714], ["Si", 0.8445, 0.232, 0.7038], ["N", 0.9083, 0.8391, 0.4297], ["N", 0.9125, 0.3412, 0.4246], ["N", 0.3802, 0.8747, 0.4248], ["N", 0.5362, 0.7208, 0.9575], ["Al", 0.6919, 0.3906, 0.6108], ["Si", 0.4323, 0.8037, 0.9291], ["Si", 0.6583, 0.7388, 0.5679], ["Si", 0.4322, 0.0136, 0.8671], ["N", 0.478, 0.4585, 0.8823], ["N", 0.9707, 0.6701, 0.8518], ["N", 0.92, 0.3584, 0.6832], ["Al", 0.7534, 0.8727, 0.8797], ["N", 0.7746, 0.015, 0.595], ["Si", 0.315, 0.23, 0.6671], ["N", 0.5495, 0.9859, 0.7347], ["Al", 0.9627, 0.8399, 0.5949], ["Si", 0.6204, 0.4175, 0.8596], ["N", 0.1991, 0.1172, 0.5421], ["N", 0.9385, 0.8963, 0.882], ["Al", 0.1633, 0.7621, 0.5431], ["N", 0.7515, 0.1206, 0.7959], ["Al", 0.2087, 0.2658, 0.5159], ["N", 0.1957, 0.2048, 0.6987], ["Al", 0.8145, 0.4006, 0.9245], ["Al", 0.6736, 0.0664, 0.842], ["Al", 0.1671, 0.0769, 0.7326], ["N", 0.1573, 0.6028, 0.789], ["Si", 0.8848, 0.5267, 0.8466], ["N", 0.7702, 0.6898, 0.4619], ["N", 0.9837, 0.9506, 0.5505], ["Al", 0.0296, 0.2867, 0.8746], ["Si", 0.3168, 0.7388, 0.6954], ["Si", 0.9394, 0.3375, 0.5539], ["N", 0.2434, 0.6994, 0.4493], ["N", 0.8946, 0.0345, 0.9593], ["N", 0.3262, 0.7553, 0.7473], ["Si", 0.6314, 0.5796, 0.8074], ["Si", 0.8776, 0.0596, 0.5556], ["N", 0.4358, 0.2977, 0.9582], ["Al", 0.2341, 0.4579, 0.7785], ["N", 0.1011, 0.3683, 0.5482], ["Si", 0.1911, 0.1122, 0.9004], ["Si", 0.3574, 0.3871, 0.6166], ["N", 0.5951, 0.4065, 0.8061], ["N", 0.9703, 0.9762, 0.7945], ["N", 0.5014, 0.6701, 0.8273], ["Al", 0.3474, 0.5096, 0.698], ["Al", 0.1016, 0.9964, 0.5121], ["Al", 0.6617, 0.2599, 0.7752], ["N", 0.5975, 0.3042, 0.5061], ["Al", 0.3005, 0.3809, 0.8652], ["N", 0.6857, 0.4968, 0.9536], ["N", 0.3488, 0.3666, 0.5261], ["Al", 0.2062, 0.6102, 0.9238], ["N", 0.9288, 0.4236, 0.884], ["Si", 0.2289, 0.8993, 0.6268], ["Si", 0.8195, 0.1526, 0.6208], ["N", 0.942, 0.2164, 0.7475], ["N", 0.0398, 0.7539, 0.5013], ["Si", 0.1324, 0.6373, 0.4791], ["N", 0.6943, 0.756, 0.6824], ["N", 0.6042, 0.6233, 0.5375], ["N", 0.5332, 0.1281, 0.8677], ["N", 0.2089, 0.6021, 0.5229], ["Al", 0.3163, 0.8295, 0.4729], ["Al", 0.9971, 0.238, 0.464], ["N", 0.6996, 0.2458, 0.72], ["N", 0.2827, 0.5165, 0.5958], ["N", 0.8891, 0.286, 0.5064], ["N", 0.7477, 0.0926, 0.5236], ["N", 0.2986, 0.3482, 0.8132], ["Al", 0.9427, 0.737, 0.9058], ["Al", 0.4881, 0.5691, 0.5757], ["Si", 0.7553, 0.7129, 0.7269], ["Al", 0.7533, 0.8628, 0.6443], ["Al", 0.5562, 0.1609, 0.7163], ["Al", 0.6751, 0.658, 0.9412], ["N", 0.0503, 0.7601, 0.7441], ["N", 0.3898, 0.8839, 0.9734], ["N", 0.9322, 0.8606, 0.652], ["N", 0.0912, 0.4129, 0.75], ["Al", 0.5416, 0.404, 0.9321], ["N", 0.0395, 0.9872, 0.7149], ["Si", 0.9166, 0.1255, 0.7933], ["N", 0.2018, 0.0386, 0.9469], ["Al", 0.0044, 0.5748, 0.7599], ["Al", 0.5965, 0.6435, 0.6599], ["N", 0.4971, 0.2056, 0.7667]]}, "structure_after_r2scan": {"lattice_angstrom": [[10.88, 0.0, 0.0], [0.0, 10.88, 0.0], [0.0, 0.0, 33.132]], "sites_fractional": [["Si", 0.9785, 0.9773, 0.4229], ["Si", 0.2436, 0.2983, 0.4225], ["Si", 0.9684, 0.4832, 0.4133], ["Si", 0.2714, 0.7583, 0.4046], ["Si", 0.4551, 0.9744, 0.398], ["Si", 0.769, 0.263, 0.42], ["Si", 0.4776, 0.4778, 0.4125], ["Si", 0.771, 0.7596, 0.4149], ["Si", 0.1205, 0.3847, 0.3709], ["Si", 0.3538, 0.1431, 0.3734], ["Si", 0.118, 0.8782, 0.3718], ["Si", 0.3813, 0.6171, 0.3664], ["Si", 0.6284, 0.3668, 0.3728], ["Si", 0.8724, 0.1146, 0.3745], ["Si", 0.6288, 0.8738, 0.3723], ["Si", 0.8634, 0.619, 0.3686], ["Si", 0.9983, 0.2456, 0.332], ["Si", 0.247, 0.9989, 0.3304], ["Si", 0.9976, 0.7471, 0.3301], ["Si", 0.2476, 0.4985, 0.3279], ["Si", 0.4978, 0.2477, 0.3309], ["Si", 0.7509, 0.9999, 0.3298], ["Si", 0.5038, 0.7494, 0.3287], ["Si", 0.7427, 0.4938, 0.3286], ["Si", 0.125, 0.125, 0.2873], ["Si", 0.375, 0.375, 0.2873], ["Si", 0.125, 0.625, 0.2873], ["Si", 0.375, 0.875, 0.2873], ["Si", 0.625, 0.125, 0.2873], ["Si", 0.875, 0.375, 0.2873], ["Si", 0.625, 0.625, 0.2873], ["Si", 0.875, 0.875, 0.2873], ["Si", 0.0, 0.0, 0.2463], ["Si", 0.25, 0.25, 0.2463], ["Si", 0.0, 0.5, 0.2463], ["Si", 0.25, 0.75, 0.2463], ["Si", 0.5, 0.0, 0.2463], ["Si", 0.75, 0.25, 0.2463], ["Si", 0.5, 0.5, 0.2463], ["Si", 0.75, 0.75, 0.2463], ["Si", 0.125, 0.375, 0.2052], ["Si", 0.375, 0.125, 0.2052], ["Si", 0.125, 0.875, 0.2052], ["Si", 0.375, 0.625, 0.2052], ["Si", 0.625, 0.375, 0.2052], ["Si", 0.875, 0.125, 0.2052], ["Si", 0.625, 0.875, 0.2052], ["Si", 0.875, 0.625, 0.2052], ["Si", 0.0, 0.25, 0.1642], ["Si", 0.25, 0.0, 0.1642], ["Si", 0.0, 0.75, 0.1642], ["Si", 0.25, 0.5, 0.1642], ["Si", 0.5, 0.25, 0.1642], ["Si", 0.75, 0.0, 0.1642], ["Si", 0.5, 0.75, 0.1642], ["Si", 0.75, 0.5, 0.1642], ["Si", 0.125, 0.125, 0.1231], ["Si", 0.375, 0.375, 0.1231], ["Si", 0.125, 0.625, 0.1231], ["Si", 0.375, 0.875, 0.1231], ["Si", 0.625, 0.125, 0.1231], ["Si", 0.875, 0.375, 0.1231], ["Si", 0.625, 0.625, 0.1231], ["Si", 0.875, 0.875, 0.1231], ["Si", 0.0004, 0.0012, 0.0796], ["Si", 0.2587, 0.2428, 0.0821], ["Si", 0.9933, 0.4943, 0.0781], ["Si", 0.2427, 0.7618, 0.0824], ["Si", 0.5058, 0.9984, 0.0809], ["Si", 0.7385, 0.2607, 0.0858], ["Si", 0.4952, 0.5055, 0.0817], ["Si", 0.7523, 0.7534, 0.0787], ["Si", 0.1485, 0.3706, 0.039], ["Si", 0.3798, 0.1177, 0.0385], ["Si", 0.1228, 0.8772, 0.034], ["Si", 0.3771, 0.6456, 0.0433], ["Si", 0.6135, 0.3716, 0.0417], ["Si", 0.8677, 0.1446, 0.0467], ["Si", 0.6442, 0.896, 0.0357], ["Si", 0.8753, 0.6268, 0.035], ["Si", 0.9528, 0.3076, 0.01], ["Si", 0.2697, 0.9912, 0.9919], ["Si", 0.0501, 0.7008, 0.9959], ["Si", 0.2173, 0.5534, 0.0071], ["Si", 0.5171, 0.2278, 0.9962], ["Si", 0.7574, 0.0614, 0.9927], ["Si", 0.4829, 0.7931, 0.002], ["Si", 0.75, 0.4776, 0.0003], ["N", 0.4999, 0.4075, 0.594], ["N", 0.2196, 0.5485, 0.8725], ["N", 0.2096, 0.2869, 0.9012], ["N", 0.873, 0.6151, 0.7163], ["Si", 0.8613, 0.5092, 0.6754], ["N", 0.5277, 0.7073, 0.6083], ["N", 0.6356, 0.1453, 0.971], ["N", 0.417, 0.9488, 0.8204], ["Si", 0.487, 0.8663, 0.6039], ["N", 0.1263, 0.7751, 0.6004], ["N", 0.2624, 0.0417, 0.8683], ["N", 0.528, 0.5301, 0.4574], ["Al", 0.4545, 0.6498, 0.7489], ["Si", 0.9016, 0.0436, 0.9096], ["N", 0.929, 0.1929, 0.5843], ["Si", 0.9524, 0.9011, 0.7502], ["N", 0.6749, 0.2309, 0.625], ["Al", 0.3279, 0.0207, 0.5527], ["N", 0.4917, 0.8935, 0.8908], ["Al", 0.6814, 0.9548, 0.7704], ["N", 0.7715, 0.7624, 0.9155], ["N", 0.0158, 0.0586, 0.4646], ["N", 0.7185, 0.5235, 0.6474], ["Al", 0.0566, 0.3133, 0.7104], ["Al", 0.4573, 0.9611, 0.6852], ["N", 0.0508, 0.6986, 0.9443], ["N", 0.1111, 0.0223, 0.6316], ["Al", 0.1266, 0.1593, 0.5955], ["N", 0.3174, 0.7285, 0.9082], ["Al", 0.2621, 0.3405, 0.9526], ["Si", 0.9739, 0.353, 0.7842], ["Al", 0.3836, 0.6185, 0.8718], ["Si", 0.5185, 0.8363, 0.8405], ["Al", 0.8363, 0.5823, 0.6045], ["N", 0.5665, 0.9489, 0.6403], ["Al", 0.5391, 0.1237, 0.6271], ["N", 0.6655, 0.3348, 0.9001], ["Si", 0.921, 0.7223, 0.4683], ["Al", 0.9955, 0.8661, 0.835], ["N", 0.9694, 0.5884, 0.6417], ["N", 0.1638, 0.8313, 0.8206], ["N", 0.9817, 0.246, 0.8229], ["N", 0.908, 0.4881, 0.7997], ["Al", 0.4571, 0.392, 0.4829], ["Al", 0.4264, 0.3614, 0.7855], ["N", 0.4355, 0.1381, 0.6734], ["Si", 0.7284, 0.234, 0.4977], ["N", 0.8737, 0.1198, 0.6676], ["N", 0.6603, 0.9036, 0.8292], ["N", 0.0031, 0.5835, 0.452], ["N", 0.7546, 0.0645, 0.8919], ["Al", 0.4205, 0.0568, 0.7735], ["Si", 0.252, 0.965, 0.8202], ["N", 0.2645, 0.2485, 0.6163], ["N", 0.6307, 0.6551, 0.7617], ["Al", 0.1272, 0.6491, 0.842], ["N", 0.3018, 0.881, 0.6725], ["Al", 0.6392, 0.6053, 0.487], ["N", 0.1884, 0.6422, 0.681], ["N", 0.2502, 0.0439, 0.7761], ["N", 0.2464, 0.8976, 0.5179], ["N", 0.7133, 0.5541, 0.851], ["N", 0.1555, 0.2766, 0.4633], ["N", 0.4391, 0.6494, 0.6904], ["Si", 0.6349, 0.0299, 0.5588], ["N", 0.5775, 0.8823, 0.5587], ["Al", 0.997, 0.7136, 0.6859], ["N", 0.1036, 0.2821, 0.9939], ["N", 0.3591, 0.3839, 0.6682], ["N", 0.0213, 0.1507, 0.9063], ["N", 0.858, 0.3783, 0.9783], ["Si", 0.2173, 0.4707, 0.5491], ["N", 0.3738, 0.4936, 0.7521], ["N", 0.8254, 0.4336, 0.5781], ["Al", 0.1418, 0.6158, 0.6275], ["N", 0.3806, 0.3664, 0.4318], ["Si", 0.9889, 0.0033, 0.6669], ["N", 0.8014, 0.8559, 0.748], ["N", 0.7907, 0.7458, 0.5906], ["N", 0.4967, 0.1166, 0.5683], ["Al", 0.6314, 0.1699, 0.9141], ["N", 0.2415, 0.5027, 0.9599], ["Al", 0.0449, 0.1294, 0.9656], ["Al", 0.4882, 0.2858, 0.5521], ["N", 0.3419, 0.9195, 0.5958], ["Si", 0.1795, 0.7529, 0.772], ["Si", 0.8342, 0.2367, 0.7045], ["N", 0.9006, 0.84, 0.431], ["N", 0.9049, 0.3441, 0.4261], ["N", 0.3721, 0.8748, 0.4253], ["N", 0.5254, 0.728, 0.9575], ["Al", 0.6811, 0.3924, 0.6117], ["Si", 0.4214, 0.8149, 0.9302], ["Si", 0.6461, 0.7399, 0.5687], ["Si", 0.4235, 0.0252, 0.869], ["N", 0.4671, 0.4685, 0.884], ["N", 0.9615, 0.6824, 0.8535], ["N", 0.9104, 0.3632, 0.6846], ["Al", 0.7514, 0.8865, 0.8805], ["N", 0.7636, 0.0169, 0.596], ["Si", 0.3038, 0.2338, 0.6682], ["N", 0.5383, 0.9925, 0.736], ["Al", 0.9529, 0.8421, 0.5957], ["Si", 0.6093, 0.4269, 0.8606], ["N", 0.1884, 0.1184, 0.5431], ["N", 0.9376, 0.9115, 0.8842], ["Al", 0.1553, 0.7635, 0.544], ["N", 0.7414, 0.1298, 0.7974], ["Al", 0.1988, 0.2668, 0.517], ["N", 0.1858, 0.2101, 0.7006], ["Al", 0.8026, 0.4125, 0.9247], ["Al", 0.6655, 0.0776, 0.8439], ["Al", 0.1581, 0.0798, 0.7334], ["N", 0.1484, 0.6108, 0.7901], ["Si", 0.8759, 0.5383, 0.8479], ["N", 0.763, 0.6899, 0.4632], ["N", 0.9732, 0.9518, 0.5514], ["Al", 0.0198, 0.2997, 0.8755], ["Si", 0.3048, 0.7432, 0.6957], ["Si", 0.9294, 0.3386, 0.5546], ["N", 0.237, 0.6989, 0.4504], ["N", 0.8909, 0.0487, 0.9625], ["N", 0.3166, 0.7611, 0.7477], ["Si", 0.6191, 0.5901, 0.809], ["Si", 0.8669, 0.0608, 0.5563], ["N", 0.4335, 0.3097, 0.9614], ["Al", 0.224, 0.4656, 0.7792], ["N", 0.0914, 0.3709, 0.5486], ["Si", 0.186, 0.1281, 0.9039], ["Si", 0.347, 0.3886, 0.6173], ["N", 0.5839, 0.4159, 0.8076], ["N", 0.959, 0.9834, 0.7956], ["N", 0.4946, 0.682, 0.831], ["Al", 0.3356, 0.5137, 0.6985], ["Al", 0.092, 0.9971, 0.5131], ["Al", 0.6513, 0.2675, 0.7757], ["N", 0.5873, 0.3027, 0.5068], ["Al", 0.2923, 0.3938, 0.8659], ["N", 0.6775, 0.511, 0.9542], ["N", 0.3391, 0.368, 0.5269], ["Al", 0.1959, 0.622, 0.9242], ["N", 0.92, 0.4355, 0.8859], ["Si", 0.2181, 0.9021, 0.6272], ["Si", 0.8087, 0.1544, 0.6217], ["N", 0.9312, 0.2236, 0.749], ["N", 0.0316, 0.754, 0.5023], ["Si", 0.125, 0.6383, 0.48], ["N", 0.6829, 0.7608, 0.683], ["N", 0.594, 0.6229, 0.5387], ["N", 0.5259, 0.1387, 0.8705], ["N", 0.2006, 0.6042, 0.5241], ["Al", 0.3086, 0.8309, 0.474], ["Al", 0.9886, 0.2373, 0.4652], ["N", 0.6894, 0.2514, 0.7209], ["N", 0.2741, 0.519, 0.5964], ["N", 0.8796, 0.2849, 0.5074], ["N", 0.7373, 0.0933, 0.5246], ["N", 0.2877, 0.356, 0.8145], ["Al", 0.9368, 0.7501, 0.9074], ["Al", 0.4753, 0.5702, 0.5767], ["Si", 0.7441, 0.7197, 0.7275], ["Al", 0.7428, 0.865, 0.6439], ["Al", 0.5457, 0.1672, 0.7169], ["Al", 0.6662, 0.6716, 0.9403], ["N", 0.039, 0.766, 0.7455], ["N", 0.3812, 0.8921, 0.9756], ["N", 0.9226, 0.8627, 0.6529], ["N", 0.0804, 0.4205, 0.7511], ["Al", 0.5346, 0.4168, 0.9333], ["N", 0.0287, 0.9925, 0.7161], ["Si", 0.906, 0.1334, 0.7942], ["N", 0.1996, 0.0699, 0.9531], ["Al", 0.9956, 0.5832, 0.7608], ["Al", 0.5868, 0.6469, 0.6603], ["N", 0.4871, 0.2138, 0.7676]]}, "definitions": "The barrier for holes is the channel's valence edge less the insulator's, and that for electrons is the insulator's conduction edge less the channel's. By our own rule, the glass's valence edge passes over one filled level for every 20 anions, which in oxides usually puts it 0.2 to 0.7 eV under the highest, and with nitrogen can put it further. Its conduction edge passes over up to as many empty levels that are spread over fewer than ten atoms.", "run_times": ["r²SCAN and HSE06 on the channel's crystal in our DFT code (8 atoms): 26 s on 16 vCPUs (Intel Xeon).", "melt, quench and vibrations of the glass with PET-MAD, 6 runs (143 atoms): 4,135 to 4,321 s each on 4 vCPUs (AMD EPYC).", "r²SCAN relaxation of the glass in our DFT code, 6 runs (143 atoms): 68 to 460 s each on 16 vCPUs (AMD EPYC).", "levels of the glass in our DFT code, once with HSE06 and twice with dielectric-dependent PBE0, 6 runs (143 atoms): 167 to 442 s each on 16 vCPUs (AMD EPYC, Intel Xeon).", "melt and quench of the insulator on the channel with PET-MAD, 10 runs (263 atoms): 543 to 1,493 s each on 16 vCPUs (AMD EPYC, Intel Xeon).", "r²SCAN relaxation of the stack in our DFT code, 10 runs (263 atoms): 95 to 494 s each on 16 vCPUs (AMD EPYC, Intel Xeon)."]}